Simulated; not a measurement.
{"formula": "SrLaPdAu", "space_group": "Amm2", "property": "plasma frequency and Fermi velocity", "method": {"name": "r²SCAN", "program": "The DFT code and BoltzTraP2 26.3.1", "known_error": "In our tests on 28 metals, its plasma frequencies missed the measured ones by 13% in the median and were mostly too high, most of all in the magnets Fe and FeSn, at 1.7 and 2.6 times the measured."}, "notes": ["BoltzTraP2 interpolated the bands from 318 irreducible k-points. The sums over the Fermi surface are at 300 K, without spin–orbit coupling. The plasma frequency is Drude's, unscreened. All electrons are taken to have one mean free path λ, which isn't calculated. Correlations that make electrons heavier are left out."], "structure": {"cell": {"a": 4.611, "b": 4.116, "c": 11.518}, "sites": [["Sr", "2a", 0, 0, 0], ["La", "2b", 0.5, 0, 0.2735], ["Pd", "2a", 0, 0, 0.7262], ["Au", "2b", 0.5, 0, 0.5621]], "relaxed_in": "r²SCAN", "starting_structure": "a calculated one from the Alexandria database"}, "values": {"plasma_frequency_eV": 3.93, "rms_fermi_velocity_1e5_m_per_s": 4.68, "resistivity_times_mean_free_path_1e-16_ohm_m2": 16.0, "lowest_plasma_frequency_eV": 3.18, "highest_plasma_frequency_eV": 4.46, "resistivity_times_mean_free_path_along_best_axis_1e-16_ohm_m2": 13.2, "resistivity_times_mean_free_path_along_worst_axis_1e-16_ohm_m2": 22.6}, "ground_state": {"method": "r²SCAN", "program": "dft", "energy_above_hull_meV_per_atom": 43, "magnetic_order": "none"}, "notes_on_the_results": {"notes": ["The plasma frequency is 4.46 eV along a, 4.04 along b and 3.18 along c, with a root mean square of 3.93. On their own k-mesh, these sums have 0.74 states per eV and atom at the Fermi level.", "The resistivity times λ is 13.2 × 10⁻¹⁶ Ω m² along a, 14.8 along b and 22.6 along c, with a harmonic mean of 16.0."]}, "run_times": {"this_property": ["r²SCAN single point with band energies, 3 runs (4 atoms, 420 k-points): from 19 s (bands at 132 k-points) to 32 s (bands at 320 k-points) on 4 vCPUs (AMD EPYC), summing to 75 s.", "BoltzTraP2, band interpolation and Boltzmann transport, 2 runs (4 atoms, 3 bands): 5 s (132 irreducible k-points) and 5 s (318 irreducible k-points) on 4 vCPUs (AMD EPYC).", "Together these used 5.7 vCPU-minutes."]}}